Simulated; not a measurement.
{"formula": "Ba3MgW2O9", "space_group": "C2", "property": "magnetic ground state among collinear orders", "method": {"name": "r²SCAN+U (U = 3 eV on W)", "program": "dft", "known_error": "On oxides and halides with a U in our tests, it told rightly whether a magnet has a net moment or is an antiferromagnet in 158 of 184, missed measured ordered moments by 0.3 μB on average, and gave an order to 10 of 11 that really have none. Its competing phases and elements may have used one too. Put on one zero, their energies agreed within 0.13 meV per atom in nine of ten, but about one magnetic run in fifty ended in another state."}, "notes": ["The moments are spins alone, and a site's is that within a sphere whose radius is about 0.4 of its atom's shortest bond. That holds only a third to three quarters of a 4d or 5d ion's spin.", "A label such as O4 counts that element's sites, in the structure's order.", "The values with spin–orbit coupling rest on a further run, with no atom moved and the spins started along c. All the others leave it out.", "The gap in r²SCAN+U may be too narrow, but a U on Mo or W can also open a gap in a crystal that is really a metal.", "The magnetic orders were compared without spin–orbit coupling, which is strong on W, and can change which is lowest.", "A U can give moments to a compound with one d electron that really has none, as it does the metal SrVO₃, and VO₂, whose ions really pair.", "With a U, an order of the d orbitals can distort a crystal far more than it really does."], "caution": "Some of these results are doubtful; see the notes after them.", "structure": {"cell": {"a": 10.052, "b": 5.722, "c": 7.056, "beta": 90.91}, "sites": [["Ba", "2a", 0, 0, 0], ["Ba", "4c", 0.1667, 0.4935, 0.3391], ["Mg", "2b", 0, 0.9993, 0.5], ["W", "4c", 0.1658, 0.4955, 0.8272], ["O", "2a", 0, 0.4971, 0], ["O", "4c", 0.0864, 0.2503, 0.6745], ["O", "4c", 0.0872, 0.7345, 0.6806], ["O", "4c", 0.1725, 0.9902, 0.3271], ["O", "4c", 0.2472, 0.2667, 0.0014]], "relaxed_in": "r²SCAN+U (U = 3 eV on W)", "starting_structure": "a calculated one from the Alexandria database"}, "values": {"magnetic_order": "antiferromagnetic", "kind_of_order_is_decided_in_this_method": true, "net_moment_μB_per_formula_unit": 0.0, "site_moments_μB": {"W": [0.39, -0.39], "O4": [0.05, -0.05], "O2": [0.04, -0.04]}, "with_spin_orbit": {"sizes_of_spin_moments_μB": {"W": 0.38}}, "without_it_on_the_same_k_points": {"sizes_of_spin_moments_μB": {"W": 0.39}}, "list_of_orders": [{"order": "the ground state's order (spins opposed in none of the W–W pairs at 4.11 Å, all at 4.16 Å and all at 5.65 Å)", "energy_meV_per_magnetic_atom": -10.8}, {"order": "spins opposed in all of the W–W pairs at 4.11 Å, none at 4.16 Å and all at 5.65 Å", "energy_meV_per_magnetic_atom": -9.2}, {"order": "spins opposed in none of the W–W pairs at 4.11 Å, all at 4.16 Å and none at 5.65 Å", "energy_meV_per_magnetic_atom": -9.0}, {"order": "spins opposed in all of the W–W pairs at 4.11 Å, none at 4.16 Å and none at 5.65 Å", "energy_meV_per_magnetic_atom": -7.2}, {"order": "parallel spins", "energy_meV_per_magnetic_atom": 0}, {"order": "spins opposed in all of the W–W pairs at 4.11 Å, all at 4.16 Å and none at 5.65 Å", "energy_meV_per_magnetic_atom": 17.0}]}, "ground_state": {"method": "r²SCAN+U", "program": "dft", "energy_above_hull_meV_per_atom": 43}, "notes_on_the_results": {"notes": ["By their coarse meshes of k-points, the list's energies can be several meV off.", "The crystal's relaxation began in space group P-3m1 with 15 atoms in the primitive cell, and didn't keep that symmetry.", "The lowest calculated mixture of competing phases rests on the fitted energy of W, with which that metal's compounds are usually off by 0.1 eV for each of its atoms, and seldom by over 0.3. Alloys and other metal-rich compounds of W are left out in r²SCAN+U, and one of them might lower the mixture.", "Spins are parallel out to 4.11 Å, and opposed in all of the W–W pairs at 4.16 Å and in all at 5.65 Å. The spins form (100) layers 1.7 to 3.3 Å apart, two up and two down. The pairs that O bridges at over 140° are W–O–W at 4.11 Å (175°), all parallel; and W–O–W at 4.16 Å (180°), all opposed.", "This is the lowest state found from ten collinear starts. The list's distances and energies, per W, are from rougher runs with fewer k-points, on the structure relaxed from parallel spins. With the two compared states relaxed and with the full k-points, this state lies 11.0 meV per W below parallel spins. The list leaves out further states, from +1.2 up.", "The electrons with a U may settle in several states, and this is the lowest that a search found in this cell. The orbitals with a U have less symmetry than the starting structure, and the atoms were free to follow. A run that starts from free atoms' orbitals, with high parallel spins, ends instead in a metal. That lies 5 meV per atom above the lowest state that a search of the orbitals finds, with both on a starting guess that a learned potential had relaxed and DFT hadn't."]}}